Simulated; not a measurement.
{"formula": "TlYSiS4", "space_group": "P2_1/m", "property": "electric field gradients and quadrupole couplings", "method": {"name": "r²SCAN+rVV10", "program": "dft", "known_error": "In our tests on 74 crystals, 83 quadrupole couplings of various elements lay typically 10% from the measured ones, and within 25% four times in five, though small ones can be far off."}, "notes": ["The gradients are for atoms at rest. Vzz is the tensor's principal value of largest size. A coupling is the size of eQVzz/h, for the isotope's tabulated quadrupole moment Q (Stone, IAEA, INDC(NDS)-0833, 2021). A site's number counts its element's sites in the structure's order.", "Spin–orbit coupling is left out, which can move the gradients at and beside Tl. In our tests it moved some heavy elements' by next to nothing, and Bi's in Bi₂Se₃ by over half.", "We haven't compared a gradient at Tl with measurement, so the known error doesn't cover it.", "The remaining notes are on the crystal's structure and ground state.", "The gap in r²SCAN+rVV10 is typically 20 to 30% too narrow, by our tests.", "With spin–orbit coupling a gap in r²SCAN+rVV10 is usually too narrow, so it needn't be nearer the real one than the gap without."], "caution": "The crystal's structure or ground state is in some doubt; see the notes after the results.", "structure": {"cell": {"a": 6.346, "b": 6.502, "c": 8.579, "beta": 108.21}, "sites": [["Tl", "2e", 0.2413, 0.25, 0.4347], ["Y", "2e", 0.2679, 0.25, 0.9468], ["Si", "2e", 0.7175, 0.25, 0.8224], ["S", "2e", 0.9189, 0.25, 0.0716], ["S", "2e", 0.9105, 0.25, 0.6636], ["S", "4f", 0.5045, 0.0032, 0.2143]], "relaxed_in": "r²SCAN+rVV10", "starting_structure": "a calculated one from the Alexandria database"}, "values": {"sites": {"Tl": {"Vzz_1e21_V_per_m2": 6.41, "asymmetry": 0.15}, "Y": {"Vzz_1e21_V_per_m2": 6.63, "asymmetry": 0.72}, "Si": {"Vzz_1e21_V_per_m2": -1.06, "asymmetry": 0.19}, "S1": {"Vzz_1e21_V_per_m2": 9.05, "asymmetry": 0.02, "Vzz_axis": "towards a neighbouring Si", "isotope": "33S", "quadrupole_coupling_size_MHz": 15.2, "highest_NQR_line_MHz": 7.6}, "S2": {"Vzz_1e21_V_per_m2": 9.77, "asymmetry": 0.13, "Vzz_axis": "towards a neighbouring Si", "isotope": "33S", "quadrupole_coupling_size_MHz": 16.4, "highest_NQR_line_MHz": 8.22}, "S3": {"Vzz_1e21_V_per_m2": 7.46, "asymmetry": 0.07, "Vzz_axis": "towards a neighbouring Si", "isotope": "33S", "quadrupole_coupling_size_MHz": 12.5, "highest_NQR_line_MHz": 6.27}}}, "ground_state": {"method": "r²SCAN+rVV10", "program": "dft", "energy_above_hull_meV_per_atom": 5, "magnetic_order": "none"}, "notes_on_the_results": {"notes": ["By Löwdin's projections, S1's p orbital along the axis of Vzz holds 1.37 electrons, and the two across it 1.68 each on average; S2's p orbital along the axis of Vzz holds 1.36 electrons, and the two across it 1.67 each on average; S3's p orbital along the axis of Vzz holds 1.39 electrons, and the two across it 1.64 each on average. These counts move charge from anions to cations, so they compare only between sites with like neighbours, and to about 0.03 electron. In our tests such counts followed large changes of a gradient, but not always those of about 10%.", "The remaining notes are on the crystal's structure and ground state.", "The crystal lies 5 meV per atom above another structure of this formula, one built by analogy with a form of CsDySiS₄, in space group P2_12_12_1."]}, "run_times": {"this_property": ["r²SCAN+rVV10 single point with electric field gradients (14 atoms, 120 k-points): 6 s on 16 vCPUs (Intel Xeon).", "r²SCAN+rVV10 single point (14 atoms, 120 k-points): 15 s on 16 vCPUs (Intel Xeon).", "Together these used 5.6 vCPU-minutes."]}}